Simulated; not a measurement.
{"formula": "V3CrAl2C2", "space_group": "P3m1", "property": "relaxed structure and formation energy", "method": {"name": "r²SCAN", "program": "dft", "known_error": "On magnetic metals in our tests, it missed measured formation enthalpies by 0.08 eV per atom and volumes by 2% on average. Its competing phases and elements may have used any of our builds. Put on one zero, their energies agreed within 0.13 meV per atom in nine of ten, but about one magnetic run in fifty ended in another state."}, "notes": ["A learned potential took the relaxation's first steps, and DFT finished it. No distortion of lower symmetry was looked for, except any that an order of spins or orbitals brings, so the crystal may be unstable against one.", "The hull is built from a list of measured and predicted phases of these elements, in the same method. Most of those were relaxed by a learned potential and then loosely by DFT, which in a few left the potential's cell as it was.", "In our tests the cohesive energies of 22 transition metals missed by 0.4 eV per atom on average, and a compound carries its elements' errors in proportion.", "The states at the Fermi level are averaged over about 0.1 eV.", "A label such as V1 counts that element's sites, in the structure's order.", "The formation energy is relative to bcc V, antiferromagnetic bcc Cr, fcc Al and graphite.", "Our list of phases has no other structure of this formula, so none was compared.", "r²SCAN puts the magnetic metals Cr, Fe and Co too low in energy beside many of their compounds, so one that has been made can seem unstable, most of all where that element is among its competing phases. In our tests, the formation energies of CoSb, Co₂P, Zr₂Co, HfCo₂, FeGe, FeSi and Cr₃Si lay about 0.1 to 0.2 eV per atom above measured ones, but those of Pt's alloys with Cr or Fe (CrPt₃, FePt, FePt₃ and Fe₃Pt) lay about as far below.", "r²SCAN can give a metal moments that are too large, or that the real one lacks, and can choose the wrong order."], "caution": "Some of these results are doubtful; see the notes after them.", "structure": {"cell": {"a": 2.879, "c": 13.08}, "sites": [["V", "1a", 0, 0, 0], ["V", "1a", 0, 0, 0.3298], ["V", "1b", "1/3", "2/3", 0.5025], ["Cr", "1b", "1/3", "2/3", 0.8311], ["Al", "1a", 0, 0, 0.6678], ["Al", "1b", "1/3", "2/3", 0.1647], ["C", "1c", "2/3", "1/3", 0.4162], ["C", "1c", "2/3", "1/3", 0.914]], "relaxed_in": "r²SCAN", "before_relaxation": {"source": "a calculated one from the Open Quantum Materials Database", "space_group": "P3m1", "cell": {"a": 2.894, "c": 12.961}, "sites": [["V", "1a", 0, 0, 0], ["V", "1a", 0, 0, 0.3318], ["V", "1b", "1/3", "2/3", 0.5049], ["Cr", "1b", "1/3", "2/3", 0.8331], ["Al", "1a", 0, 0, 0.673], ["Al", "1b", "1/3", "2/3", 0.1656], ["C", "1c", "2/3", "1/3", 0.4184], ["C", "1c", "2/3", "1/3", 0.913]]}}, "values": {"formation_energy_eV_per_atom": -0.468, "energy_above_hull_meV_per_atom": 53, "cohesive_energy_eV_per_atom": 5.46, "band_gap_eV": 0.0, "states_at_fermi_level_per_eV_per_atom": 0.54, "unenhanced_sommerfeld_coefficient_mJ_per_K2_per_mol_of_atoms": 1.27, "density_g_per_cm3": 5.0, "volume_Å3_per_atom": 11.74, "magnetic_order": "antiferromagnetic", "kind_of_order_is_decided_in_this_method": true, "net_moment_μB_per_formula_unit": 0.0, "dimensions_of_bonding": 3, "is_polar": true, "nearest_neighbours_Å": {"Cr–C": 1.98, "V–C": 2.01, "Cr–Al": 2.71, "V–Al": 2.72}, "neighbours": {"V1": "3 C at 2.01 Å, 3 Al at 2.72 Å, 3 Cr at 2.77 Å and 6 V at 2.88 Å", "V2 and V3": "3 C at 2.01 Å, 3 Al at 2.73 Å and 9 V at 2.80 to 2.88 Å", "Cr": "3 C at 1.98 Å, 3 Al at 2.71 Å, 3 V at 2.77 Å and 6 Cr at 2.88 Å", "Al1": "3 Cr at 2.71 Å, 3 V at 2.73 Å and 6 Al at 2.88 Å [anticuboctahedron]", "Al2": "6 V (3 at 2.72 and 3 at 2.73 Å) and 6 Al at 2.88 Å [anticuboctahedron]", "C1": "6 V at 2.01 Å [CV₆ octahedron]", "C2": "3 Cr at 1.98 Å and 3 V at 2.01 Å [CCr₃V₃ octahedron]"}, "lowest_mixture_of_other_formulas": [{"formula": "V12Al3C8", "space_group": "P6_3/mcm", "share_of_atoms": 0.719, "formation_energy_eV_per_atom": -0.636, "structure_is_from": "the Materials Project"}, {"formula": "CrAl", "space_group": "Pm-3m", "share_of_atoms": 0.219, "formation_energy_eV_per_atom": -0.232, "structure_is_by_analogy": true}, {"formula": "CrAl3", "space_group": "I4/mmm", "share_of_atoms": 0.062, "formation_energy_eV_per_atom": -0.201, "structure_is_from": "the Materials Project"}], "energy_above_that_mixture_meV_per_atom": 53}, "notes_on_the_results": {"notes": ["Through its 3 C, V1 shares edges with 3 Cr, and corners with 6 V (V–C–V 92°) and 3 Cr. Through their 3 C, V2 and V3 each share edges with 3 V, and corners with 9 V (V–C–V 92 to 180°). Through its 3 C, Cr shares edges with 3 V, and corners with 3 V and 6 Cr (Cr–C–Cr 93°). That count leaves out Al.", "A non-collinear magnetic order, of which none was calculated, is likely to be lower."]}, "run_times": {"relaxation_and_ground_state": ["The learned potential PET-OMat, first guess at the structure, which DFT may not use (8 atoms): 7 s on 4 vCPUs (Intel Xeon).", "r²SCAN single point, 11 runs: from 13 s (8 atoms, 128 k-points, spin-polarised) to 65 s (16 atoms, 144 k-points, spin-polarised, light settings) on 4 vCPUs (Intel Xeon), summing to 5.9 min.", "r²SCAN single point, 13 runs (spin-polarised): from 8 s (16 atoms, 225 k-points, light settings) to 2.6 min (32 atoms, 144 k-points, light settings) on 16 vCPUs, summing to 11 min.", "r²SCAN relaxation, 10 runs (spin-polarised): from 12 s (8 atoms, 441 k-points, 5 steps) to 2.1 min (32 atoms, 96 k-points, 7 steps) on 16 vCPUs, summing to 5.2 min.", "r²SCAN single point with band energies (32 atoms, 400 k-points, bands at 189 k-points, spin-polarised): 6.6 min on 16 vCPUs (Intel Xeon).", "Together these used 6.5 vCPU-hours."]}}